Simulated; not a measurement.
{"formula": "ZrTi2Ni2Pd2As4", "space_group": "Pm", "property": "Seebeck coefficient against doping and temperature", "of": {"carriers": "holes"}, "method": {"name": "Boltzmann equation at a constant relaxation time, on HSE06's bands with spin–orbit coupling, as our own script fitted them to its levels and r²SCAN's", "program": "The DFT code and BoltzTraP2 26.3.1", "known_error": "In our tests on five undoped semimetals at 300 K, it had the wrong sign in two, and missed the measured coefficients by 8 to 79 μV/K, while it gave another, Fe₂VAl, a false gap of about 1 eV. In later tests with the DFT code on ScAs and WSi₂, whose bands overlap by over 1 eV, it had the right signs, and missed their small coefficients by up to 7 μV/K. Our only test on a doped crystal whose bands overlap by over 0.1 eV in r²SCAN was Cu₃SbSe₄, which is really a semiconductor, and there it missed measured coefficients by up to 370 μV/K."}, "notes": ["BoltzTraP2 interpolated the bands from 677 k-points that symmetry leaves distinct, and misses further points near the edges by about 2 meV.", "Each mass is that of one parabolic band with as many holes and the same conductivity or Seebeck coefficient. Those are of the holes alone, and count the undoped crystal's own among them.", "The values without an axis are for grains of all orientations side by side. In so low a symmetry the axes are the conductivity's principal ones, which are found anew at each doping and temperature.", "While one sign of carrier conducts, the coefficient depends on how the relaxation time changes with energy, and not on its length. The second set of values has scattering in proportion to the density of states, which in doped crystals missed measurements by more, nearly always falling short, and sometimes had the wrong sign. Among undoped semimetals it had the measured sign in CoSi, NbP, NbAs, TaAs and ScAs, but on r²SCAN's bands not in Fe₂VAl.", "Doping only moves the Fermi level in the static crystal's bands, which is crude at 10²¹ per cm³. Phonon drag and polarons are left out, and whether the crystal can be so doped or so heated isn't calculated."], "caution": "Some of these results are doubtful; see the notes after them.", "structure": {"cell": {"a": 6.373, "b": 3.807, "c": 7.311, "beta": 90.73}, "sites": [["Zr", "1a", 0, 0, 0], ["Ti", "1b", 0.0741, 0.5, 0.6115], ["Ti", "1b", 0.5619, 0.5, 0.4904], ["Ni", "1a", 0.9181, 0, 0.3658], ["Ni", "1b", 0.1602, 0.5, 0.2568], ["Pd", "1a", 0.3809, 0, 0.7406], ["Pd", "1b", 0.6798, 0.5, 0.8756], ["As", "1a", 0.2942, 0, 0.4028], ["As", "1a", 0.792, 0, 0.6622], ["As", "1b", 0.2879, 0.5, 0.946], ["As", "1b", 0.7752, 0.5, 0.208]], "relaxed_in": "r²SCAN", "starting_structure": "a calculated one from the Open Quantum Materials Database"}, "values": {"net_doping_per_cm3": [1e+18, 1e+19, 1e+20, 1e+21], "seebeck_coefficient_microvolt_per_K": {"300 K": [-3, -2, 7, 35], "600 K": [-1, 0, 11, 46], "900 K": [1, 2, 9, 43]}, "seebeck_coefficient_with_scattering_by_density_of_states_microvolt_per_K": {"300 K": [2, 2, 2, 11], "600 K": [4, 4, 4, 16], "900 K": [13, 13, 13, 17]}, "seebeck_coefficient_by_axis_microvolt_per_K": {"best conducting": {"300 K": [1, 2, 9, 46], "600 K": [19, 20, 30, 61], "900 K": [32, 33, 39, 62]}, "second": {"300 K": [-13, -11, 2, 25], "600 K": [-32, -31, -20, 30], "900 K": [-41, -41, -34, 20]}, "third": {"300 K": [0, 1, 6, 7], "600 K": [-1, 0, 7, 3], "900 K": [-15, -15, -10, -7]}}, "conductivity_over_relaxation_time_1e18_per_ohm_m_s": {"300 K": [17, 17, 17, 32], "600 K": [20, 20, 20, 30], "900 K": [24, 24, 24, 30]}, "conductivity_over_relaxation_time_by_axis_1e18_per_ohm_m_s": {"best conducting": {"300 K": [26, 26, 26, 57], "600 K": [30, 30, 31, 55], "900 K": [37, 37, 38, 55]}, "second": {"300 K": [16, 16, 15, 26], "600 K": [19, 19, 19, 24], "900 K": [23, 23, 22, 24]}, "third": {"300 K": [8.2, 8.2, 8.3, 12], "600 K": [9.4, 9.4, 9.5, 11], "900 K": [11, 11, 11, 11]}}, "undoped_seebeck_coefficient_microvolt_per_K": {"300 K": -3, "600 K": -1, "900 K": 1}, "undoped_seebeck_coefficient_with_scattering_by_density_of_states_microvolt_per_K": {"300 K": 2, "600 K": 4, "900 K": 13}, "undoped_seebeck_coefficient_by_axis_microvolt_per_K": {"best conducting": {"300 K": 1, "600 K": 19, "900 K": 32}, "second": {"300 K": -13, "600 K": -32, "900 K": -41}, "third": {"300 K": 0, "600 K": -1, "900 K": -15}}, "undoped_conductivity_over_relaxation_time_1e18_per_ohm_m_s": {"300 K": 17, "600 K": 20, "900 K": 24}, "undoped_conductivity_over_relaxation_time_by_axis_1e18_per_ohm_m_s": {"best conducting": {"300 K": 26, "600 K": 30, "900 K": 37}, "second": {"300 K": 16, "600 K": 19, "900 K": 23}, "third": {"300 K": 8.2, "600 K": 9.4, "900 K": 11}}, "undoped_carriers_of_each_sign_per_cm3": {"300 K": 1.7e+20, "600 K": 2.4e+20, "900 K": 3.8e+20}, "fermi_level_below_the_valence_band_top_eV": {"300 K": [0.15, 0.16, 0.18, 0.32], "600 K": [0.16, 0.16, 0.17, 0.31], "900 K": [0.16, 0.16, 0.18, 0.31]}, "conductivity_mass_in_electron_masses": {"300 K": [0.64, 0.64, 0.66, 0.9], "600 K": [0.74, 0.74, 0.76, 1.0], "900 K": [0.9, 0.9, 0.91, 1.1]}, "seebeck_mass_in_electron_masses": {"300 K": [0.93, 0.94, 1.0, 1.3], "600 K": [1.1, 1.1, 1.1, 1.1], "900 K": [1.1, 1.1, 1.1, 0.96]}, "highest_power_factor_over_relaxation_time_1e10_W_per_m_K2_s": {"300 K": 4.4, "600 K": 6.5, "900 K": 5.4}, "doping_at_that_power_factor_per_cm3": {"300 K": 8e+20, "600 K": 9e+20, "900 K": 1e+21}, "seebeck_coefficient_at_that_power_factor_microvolt_per_K": {"300 K": 40, "600 K": 48, "900 K": 43}, "overlap_of_these_bands_eV": 0.29}, "ground_state": {"method": "r²SCAN", "program": "dft", "energy_above_hull_meV_per_atom": 12, "magnetic_order": "none"}, "notes_on_the_results": {"notes": ["The bands are r²SCAN's, corrected by a fit to HSE06's own levels at 54 k-points. Near the edges the fit misses a point that is left out of it by about 15 meV, on average.", "The bands have an overlap of 0.29 eV, against an overlap of 0.18 eV in r²SCAN with spin–orbit coupling. A narrow gap or an overlap can change much with the method, and these results with it. HSE06 was made self-consistent on a thin k-mesh, which can widen a narrow gap by about 0.05 eV.", "Within 0.3 eV of their top, the valence bands have maxima at a point near k = (0.42, 0, 0.1) (2 valleys, in one spin–orbit branch), at a point near k = (0.42, 0, 0.1) (2 valleys, in one spin–orbit branch, 0.01 eV lower) and at a point near k = (0.38, 0, 0.44) (2 valleys, in one spin–orbit branch, 0.21 eV lower). Here k is in the reciprocal axes of the conventional cell. Valleys with a barrier of under 15 meV between them count as one. Where the coupling parts the spins, a valley that is named for a point may lie beside it.", "If the real crystal has a gap, even HSE06 may leave it too narrow or closed, since the structure was relaxed without one, which can move the bonds that set it.", "The undoped crystal's own electrons and holes change the coefficient by 10 μV/K or more up to 10²⁰ per cm³ at 300 K, up to 10²¹ at 600 K and up to 10²¹ at 900 K, and the second set's often at heavier doping and lower temperature too. Those values, of which some even have their sign reversed, hang on the overlap, and on giving electrons and holes the same relaxation time.", "The undoped values hang on the overlap, and the coefficient above all on the assumption that electrons and holes have the same relaxation time. At 300 and 600 K the two sets disagree even in its sign, so the bands alone don't settle it.", "The highest power factor is sought among the dopings of 10¹⁷ to 10²¹ per cm³ that give the coefficient the carriers' own sign, and leave the Fermi level within 0.5 eV of the overlap. At 900 K it is still rising at one of those limits. At 300, 600 and 900 K its coefficient is under 100 μV/K in size, so the carriers' own conduction of heat would leave a poor thermoelectric.", "The remaining notes are on the crystal's structure and ground state.", "The ground state's bands, in r²SCAN, touch or overlap only slightly, and that functional can close a real gap."]}, "run_times": {"this_property": ["r²SCAN+SOC single point with band energies, 13 runs (11 atoms, 288 k-points): from 54 s (bands at 73 k-points) to 3.6 min (bands at 76 k-points) on 16 vCPUs, summing to 19 min.", "Gaussian-process model of a hybrid's correction to the bands, 4 runs: 4 to 5 s each on 4 vCPUs (AMD EPYC), summing to 17 s.", "HSE06+SOC single point with band energies, 4 runs (11 atoms, 30 k-points, light settings): from 2.5 min (bands at 9 k-points) to 3.6 min (bands at 12 k-points) on 16 vCPUs (AMD EPYC), summing to 12 min.", "BoltzTraP2, band interpolation and Boltzmann transport (11 atoms, 20 bands, 677 irreducible k-points): 45 s on 4 vCPUs (AMD EPYC).", "BoltzTraP2, band interpolation and search for valleys (11 atoms, 20 bands, 677 irreducible k-points): 29 s on 4 vCPUs (AMD EPYC).", "Together these used 8.5 vCPU-hours."]}}